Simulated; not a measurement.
{"formula": "Y2PdGe3", "space_group": "Pmm2", "property": "relaxed structure and formation energy", "method": {"name": "r²SCAN", "program": "dft", "known_error": "On alloys and other crystals with few anions or none in our tests, it missed measured formation enthalpies by 0.05 eV per atom and volumes by 1.5% on average. Its competing phases and elements may have used any of our builds. Put on one zero, their energies agreed within 0.13 meV per atom in nine of ten, but about one magnetic run in fifty ended in another state."}, "notes": ["A learned potential took the relaxation's first steps, and DFT finished it. No distortion of lower symmetry was looked for, except any that an order of spins or orbitals brings, so the crystal may be unstable against one.", "The hull is built from a list of measured and predicted phases of these elements, in the same method. Most of those were relaxed by a learned potential and then loosely by DFT, which in a few left the potential's cell as it was.", "In our tests the cohesive energies of 22 transition metals missed by 0.4 eV per atom on average, and a compound carries its elements' errors in proportion.", "The states at the Fermi level are averaged over about 0.1 eV.", "A label such as Y1 counts that element's sites, in the structure's order.", "The formation energy is relative to hcp Y (ferromagnetic in r²SCAN, unlike the real metal; the moments lower that metal by about 40 meV per Y atom), fcc Pd (ferromagnetic in r²SCAN, unlike the real metal; the moments lower that metal by about 10 meV per Pd atom) and diamond Ge."], "caution": "Some of these results are doubtful; see the notes after them.", "values": {"formation_energy_eV_per_atom": -0.851, "energy_above_hull_meV_per_atom": 37, "cohesive_energy_eV_per_atom": 4.85, "band_gap_eV": 0.0, "states_at_fermi_level_per_eV_per_atom": 0.35, "unenhanced_sommerfeld_coefficient_mJ_per_K2_per_mol_of_atoms": 0.82, "density_g_per_cm3": 6.7, "volume_Å3_per_atom": 20.74, "magnetic_order": "none", "dimensions_of_bonding": 3, "is_polar": true, "nearest_neighbours_Å": {"Pd–Ge": 2.41, "Ge–Ge": 2.44, "Y–Ge": 3.07, "Y–Pd": 3.07}, "neighbours": {"Y1": "2 Pd at 3.07 Å and 10 Ge (2 at 3.11, 4 at 3.19 and 4 at 3.22 Å)", "Y2": "8 Ge (2 at 3.07, 2 at 3.08 and 4 at 3.18 Å) and 4 Pd at 3.22 Å", "Pd": "3 Ge (1 at 2.41 and 2 at 2.44 Å) and 6 Y (2 at 3.07 and 4 at 3.22 Å)", "Ge1": "1 Pd at 2.41 Å, 2 Ge at 2.49 Å and 6 Y (2 at 3.11 and 4 at 3.18 Å)", "Ge2": "3 Ge (1 at 2.44 and 2 at 2.49 Å) and 6 Y (2 at 3.08 and 4 at 3.19 Å)", "Ge3": "2 Pd at 2.44 Å, 1 Ge at 2.44 Å and 6 Y (2 at 3.07 and 4 at 3.22 Å)"}, "shortest_distances_of_other_pairs_Å": {"Y–Y": 4.0, "Pd–Pd": 4.0}, "lowest_mixture_of_other_formulas": [{"formula": "Y5Pd4Ge6", "space_group": "Immm", "share_of_atoms": 0.556, "formation_energy_eV_per_atom": -1.002, "structure_is_by_analogy": true}, {"formula": "Y2Ge3", "space_group": "Fmmm", "share_of_atoms": 0.278, "formation_energy_eV_per_atom": -0.826, "structure_is_from": "our own calculations"}, {"formula": "Y2PdGe6", "space_group": "Cmce", "share_of_atoms": 0.167, "formation_energy_eV_per_atom": -0.611, "structure_is_by_analogy": true}], "energy_above_that_mixture_meV_per_atom": 37}, "measured": ["Measured on Y2PdGe3 (AlB2-derived hexagonal, P6/mmm): band gap 0 eV (a metal, no gap)."], "structure": {"cell": {"a": 4, "b": 4.371, "c": 7.119}, "sites": [["Y", "1a", 0, 0, 0], ["Y", "1b", 0, 0.5, 0.4967], ["Pd", "1c", 0.5, 0, 0.6723], ["Ge", "1c", 0.5, 0, 0.3337], ["Ge", "1d", 0.5, 0.5, 0.1669], ["Ge", "1d", 0.5, 0.5, 0.8236]], "relaxed_in": "r²SCAN", "before_relaxation": {"source": "a guess, made by putting other elements into another crystal's structure, and relaxing or resizing it with learned potentials", "space_group": "Pmm2", "cell": {"a": 3.958, "b": 4.339, "c": 7.194}, "sites": [["Y", "1a", 0, 0, 0], ["Y", "1b", 0, 0.5, 0.4974], ["Pd", "1c", 0.5, 0, 0.6717], ["Ge", "1c", 0.5, 0, 0.335], ["Ge", "1d", 0.5, 0.5, 0.1669], ["Ge", "1d", 0.5, 0.5, 0.8259]]}}, "notes_on_the_results": {"notes": ["Another structure of this formula, one built by analogy with a form of Y₂PdSi₃, in space group P6/mmm, lies 30 meV per atom below the crystal. That structure has a formation energy of −0.881 eV per atom and 20.6 Å³ per atom, and is listed with 12 atoms in its primitive cell. On its own mesh of k-points, that structure's gap is zero in r²SCAN.", "The relaxed crystal is itself among the listed phases, one built by analogy with a form of Nd₂PdGe₃.", "No lower state came from starting with parallel spins."]}, "run_times": {"relaxation_and_ground_state": ["The learned potential PET-MAD, first guess at the structure, which DFT may not use (6 atoms): 11 s on 4 vCPUs (AMD EPYC).", "r²SCAN single point, 5 runs (6 atoms): from 13 s (240 k-points, light settings) to 38 s (720 k-points) on 4 vCPUs (Intel Xeon), summing to 1.8 min.", "r²SCAN relaxation (6 atoms, 320 k-points, 5 steps): 34 s on 4 vCPUs (Intel Xeon).", "r²SCAN relaxation (6 atoms, 720 k-points, 4 steps): 14 s on 16 vCPUs (Intel Xeon).", "r²SCAN single point with band energies (6 atoms, 336 k-points, bands at 296 k-points): 16 s on 16 vCPUs (Intel Xeon).", "Together these used 18 vCPU-minutes."]}}